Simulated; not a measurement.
{"formula": "Zr5Ti", "space_group": "Amm2", "property": "relaxed structure and formation energy", "method": {"name": "r²SCAN", "program": "dft", "known_error": "On alloys and other crystals with few anions or none in our tests, it missed measured formation enthalpies by 0.05 eV per atom and volumes by 1.5% on average. Its competing phases and elements may have used any of our builds. Put on one zero, their energies agreed within 0.13 meV per atom in nine of ten, but about one magnetic run in fifty ended in another state."}, "notes": ["A learned potential took the relaxation's first steps, and DFT finished it. No distortion of lower symmetry was looked for, except any that an order of spins or orbitals brings, so the crystal may be unstable against one.", "The hull is built from a list of measured and predicted phases of these elements, in the same method. Most of those were relaxed by a learned potential and then loosely by DFT, which in a few left the potential's cell as it was.", "In our tests the cohesive energies of 22 transition metals missed by 0.4 eV per atom on average, and a compound carries its elements' errors in proportion.", "The states at the Fermi level are averaged over about 0.1 eV.", "A label such as Zr1 counts that element's sites, in the structure's order.", "The formation energy is relative to ω-Zr (lower in r²SCAN than its usual form) and ω-Ti (lower in r²SCAN than its usual form)."], "caution": "Some of these results are doubtful; see the notes after them.", "structure": {"cell": {"a": 5.066, "b": 3.208, "c": 16.598}, "sites": [["Zr", "2a", 0, 0, 0], ["Zr", "2a", 0, 0, 0.3298], ["Zr", "2a", 0, 0, 0.6607], ["Zr", "2b", 0.5, 0, 0.2141], ["Zr", "2b", 0.5, 0, 0.888], ["Ti", "2b", 0.5, 0, 0.5525]], "relaxed_in": "r²SCAN", "before_relaxation": {"source": "a calculated one from the Alexandria database", "space_group": "Amm2", "cell": {"a": 5.085, "b": 3.2, "c": 16.538}, "sites": [["Zr", "2a", 0, 0, 0], ["Zr", "2a", 0, 0, 0.33], ["Zr", "2a", 0, 0, 0.6609], ["Zr", "2b", 0.5, 0, 0.2135], ["Zr", "2b", 0.5, 0, 0.8877], ["Ti", "2b", 0.5, 0, 0.5518]]}}, "values": {"formation_energy_eV_per_atom": 0.047, "energy_above_hull_meV_per_atom": 47, "cohesive_energy_eV_per_atom": 5.48, "band_gap_eV": 0.0, "states_at_fermi_level_per_eV_per_atom": 0.8, "unenhanced_sommerfeld_coefficient_mJ_per_K2_per_mol_of_atoms": 1.88, "density_g_per_cm3": 6.2, "volume_Å3_per_atom": 22.48, "magnetic_order": "none", "dimensions_of_bonding": 3, "is_polar": true, "nearest_neighbours_Å": {"Zr–Ti": 3.11, "Zr–Zr": 3.11}, "neighbours": {"Zr1": "8 Zr at 3.11 to 3.25 Å and 4 Ti at 3.12 Å [anticuboctahedron]", "Zr2": "12 Zr at 3.15 to 3.25 Å [anticuboctahedron]", "Zr3": "2 Ti at 3.11 Å and 10 Zr at 3.11 to 3.23 Å [anticuboctahedron]", "Zr4": "2 Ti at 3.13 Å and 10 Zr at 3.13 to 3.30 Å [anticuboctahedron]", "Zr5": "10 Zr at 3.14 to 3.30 Å and 2 Ti at 3.17 Å [anticuboctahedron]", "Ti": "10 Zr at 3.11 to 3.17 Å and 2 Ti at 3.21 Å [anticuboctahedron]"}, "lowest_mixture_of_other_formulas": [{"formula": "Zr", "share_of_atoms": 0.833}, {"formula": "Ti", "share_of_atoms": 0.167}], "energy_above_that_mixture_meV_per_atom": 47}, "notes_on_the_results": {"notes": ["Another structure of this formula, one from Alexandria in space group P-62m, lies 10 meV per atom below the crystal. That structure has a formation energy of 0.037 eV per atom and 22.4 Å³ per atom, and is listed with 6 atoms in its primitive cell. On its own mesh of k-points, that structure's gap is zero in r²SCAN.", "No lower state came from starting with parallel or opposed spins."]}, "run_times": {"relaxation_and_ground_state": ["The learned potential PET-MAD, first guess at the structure, which DFT may not use (6 atoms): 12 s on 4 vCPUs (AMD EPYC).", "r²SCAN single point, 18 runs: from 10 s (6 atoms, 288 k-points, light settings) to 44 s (12 atoms, 144 k-points, spin-polarised, light settings) on 4 vCPUs (AMD EPYC), summing to 7.4 min.", "r²SCAN single point, 3 runs (12 atoms, spin-polarised): from 19 s (144 k-points, light settings) to 35 s (400 k-points) on 16 vCPUs (AMD EPYC), summing to 76 s.", "r²SCAN relaxation (6 atoms, 288 k-points, 4 steps): 20 s on 4 vCPUs (AMD EPYC).", "r²SCAN relaxation (6 atoms, 630 k-points, 4 steps): 16 s on 16 vCPUs (AMD EPYC).", "r²SCAN single point with band energies (6 atoms, 336 k-points, bands at 281 k-points): 11 s on 16 vCPUs (AMD EPYC).", "Together these used 59 vCPU-minutes."]}}